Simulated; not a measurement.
{"formula": "BaPd3Cu2", "space_group": "P6/mmm", "property": "plasma frequency and Fermi velocity", "method": {"name": "r²SCAN", "program": "The DFT code and BoltzTraP2 26.3.1", "known_error": "In our tests on 28 metals, its plasma frequencies missed the measured ones by 13% in the median and were mostly too high, most of all in the magnets Fe and FeSn, at 1.7 and 2.6 times the measured."}, "notes": ["BoltzTraP2 interpolated the bands from 2484 irreducible k-points. The sums over the Fermi surface are at 300 K, without spin–orbit coupling. The plasma frequency is Drude's, unscreened. All electrons are taken to have one mean free path λ, which isn't calculated. Correlations that make electrons heavier are left out."], "structure": {"cell": {"a": 5.571, "c": 4.048}, "sites": [["Ba", "1a", 0, 0, 0], ["Pd", "3g", 0.5, 0, 0.5], ["Cu", "2c", "1/3", "2/3", 0]], "relaxed_in": "r²SCAN", "starting_structure": "a calculated one from the Alexandria database"}, "values": {"plasma_frequency_eV": 3.36, "rms_fermi_velocity_1e5_m_per_s": 5.13, "resistivity_times_mean_free_path_1e-16_ohm_m2": 24.2, "lowest_plasma_frequency_eV": 3.05, "highest_plasma_frequency_eV": 3.92, "resistivity_times_mean_free_path_along_best_axis_1e-16_ohm_m2": 21.7, "resistivity_times_mean_free_path_along_worst_axis_1e-16_ohm_m2": 25.6}, "ground_state": {"method": "r²SCAN", "program": "dft", "energy_above_hull_meV_per_atom": 0, "magnetic_order": "none"}, "notes_on_the_results": {"notes": ["The plasma frequency is 3.05 eV in the ab plane and 3.92 along c, with a root mean square of 3.36. On their own k-mesh, these sums have 0.30 states per eV and atom at the Fermi level.", "The resistivity times λ is 25.6 × 10⁻¹⁶ Ω m² in the ab plane and 21.7 along c, with a harmonic mean of 24.2."]}, "run_times": {"this_property": ["r²SCAN single point with band energies, 6 runs (6 atoms, 490 k-points): from 12 s (bands at 171 k-points) to 29 s (bands at 320 k-points) on 4 vCPUs (AMD EPYC), summing to 2.1 min.", "r²SCAN single point with band energies, 4 runs (6 atoms, 490 k-points): from 10 s (bands at 396 k-points) to 18 s (bands at 1,242 k-points) on 16 vCPUs, summing to 60 s.", "BoltzTraP2, band interpolation and Boltzmann transport, 5 runs (6 atoms, 5 bands): from 5 s (84 irreducible k-points) to 51 s (2,484 irreducible k-points) on 4 vCPUs (Intel Xeon), summing to 79 s.", "Together these used 30 vCPU-minutes."]}}